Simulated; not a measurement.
{"formula": "HfAu2", "space_group": "I4/mmm", "property": "relaxed structure and ground state", "method": {"name": "AM05", "program": "VASP 6.6.1", "in_general": "The crystal is relaxed with density functional theory in VASP, a plane-wave PAW code, using AM05, a GGA functional, with spin. DFT starts from a learned potential's guess (PET-MAD or PET-OMat) where that lies near the starting structure, and from the starting structure too where the guess goes far. A few collinear magnetic orders are tried wherever a moment survives, and the relaxation keeps the starting symmetry unless such an order lowers it. All this is at 0 K, for perfectly ordered crystals, without zero-point energy, spin–orbit coupling, a Hubbard U or long-range dispersion forces. VASP gives the energies, forces and stresses, and our own optimiser moves the atoms and the cell, with the stress corrected for the finite cutoff."}, "structure": {"cell": {"a": 3.515, "c": 8.665}, "sites": [["Hf", "2a", 0, 0, 0], ["Au", "4e", 0, 0, 0.3321]], "relaxed_in": "AM05", "starting_structure": "a calculated one from the Materials Project", "before_relaxation": {"space_group": "I4/mmm", "cell": {"a": 3.546, "c": 8.713}, "sites": [["Hf", "2a", 0, 0, 0], ["Au", "4e", 0, 0, 0.3326]]}}, "values": {"volume_Å3_per_atom": 17.84, "density_g_per_cm3": 17.76, "formation_energy_eV_per_atom": -0.601, "band_gap_eV": 0.0, "magnetic_order": "none"}, "notes_on_the_results": {"notes": ["Relaxed HfAu₂: space group I4/mmm, 3 atoms in the primitive cell, 17.84 Å³ per atom, 17.76 g/cm³", "Neighbours: Hf has 10 Au at 2.88 Å and 4 Hf at 3.51 Å. Au has 5 Au (4 at 2.86 and 1 at 2.91 Å) and 5 Hf at 2.88 Å.", "Formation energy: −0.601 eV per atom, from hcp Hf (space group P6_3/mmc) and fcc Au (space group Fm-3m).", "Magnetism: no moments. No lower state came from starting with parallel spins.", "Band gap (AM05): none, so it is a metal. The density of states at the Fermi level, averaged over about 0.1 eV, is 0.52 per eV per atom."]}, "run_times": {"this_calculation": ["VASP, AM05 single point, 3 runs (3 atoms, light settings): from 16 s (512 k-points) to 27 s (512 k-points, spin-polarised) on 16 vCPUs (AMD EPYC), summing to 62 s.", "The learned potential PET-OMat, finite-difference Hessian to precondition DFT's relaxation, 2 runs (3 atoms): 7 to 9 s each on 4 vCPUs (Intel Xeon).", "VASP, AM05 relaxation, 2 runs (3 atoms): 60 s (400 k-points, 4 steps) and 91 s (2,025 k-points, 3 steps) on 16 vCPUs (AMD EPYC).", "VASP, AM05 single point with band energies (3 atoms, 864 k-points, bands at 184 k-points): 36 s on 16 vCPUs (AMD EPYC).", "Together these used 67 vCPU-minutes."]}}